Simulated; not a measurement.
{"formula": "LiBa3SbO6", "space_group": "R-3c", "property": "effective masses", "method": {"name": "r²SCAN without spin–orbit coupling or phonons, as the bare bands' conductivity masses, averaged over each edge's carriers at 300 K", "program": "The DFT code and BoltzTraP2 26.3.1", "known_error": "In our tests against HSE06 with spin–orbit coupling, r²SCAN's mean masses were 8% off for the electrons of 12 semiconductors and 13% off for the holes of nine, which were mostly too light."}, "notes": ["A carrier's mass is the harmonic mean over directions.", "The distance to the next band is the least at one k-point, among the states within 0.1 eV of the edge.", "Coordinates of k are in the reciprocal axes of the conventional cell.", "The remaining notes are on the crystal's structure and ground state.", "The gap in r²SCAN is typically 20 to 30% too narrow, by our tests."], "values": {"electron_mass_mₑ": 0.48, "electron_masses_by_direction_mₑ": {"in the ab plane": 0.57, "along c": 0.37}, "electron_density_of_states_mass_mₑ": 0.48, "effective_density_of_conduction_states_at_300_K_per_cm3": 8.3e+18, "conduction_bottom_at": "Γ", "distance_to_the_next_conduction_band_eV": 0.57, "hole_mass_mₑ": 2.9, "hole_masses_by_direction_mₑ": {"in the ab plane": 4.5, "along c": 1.7}, "hole_density_of_states_mass_mₑ": 6.0, "effective_density_of_valence_states_at_300_K_per_cm3": 3.7e+20, "valence_top_at": "zone-boundary point k = (0.5, 0.5, 0)", "distance_to_the_next_valence_band_eV": 0.0}, "structure": {"cell": {"a": 10.302, "c": 11.564}, "sites": [["Li", "6a", 0, 0, 0.25], ["Ba", "18e", 0.3504, 0, 0.25], ["Sb", "6b", 0, 0, 0], ["O", "36f", 0.0174, 0.165, 0.3964]], "relaxed_in": "r²SCAN", "starting_structure": "a calculated one from the Open Quantum Materials Database"}, "ground_state": {"method": "r²SCAN", "program": "dft", "energy_above_hull_meV_per_atom": 0, "magnetic_order": "none"}, "run_times": {"this_property": ["r²SCAN single point with band energies, 5 runs (22 atoms, 32 k-points): from 8 s (bands at 26 k-points) to 39 s (bands at 320 k-points) on 16 vCPUs, summing to 1.9 min.", "r²SCAN single point with band energies (22 atoms, 32 k-points, bands at 3 k-points): 11 s on 4 vCPUs (AMD EPYC).", "BoltzTraP2, band interpolation and Boltzmann transport (22 atoms, 8 bands, 312 irreducible k-points): 13 s on 4 vCPUs (AMD EPYC).", "Together these used 33 vCPU-minutes."]}}